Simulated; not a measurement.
{"material": "Si₀.₈₇₅Sn₀.₁₂₅/Si₀.₅₉₃₇₅Ge₀.₄₀₆₂₅ on Si(001)", "family": "junctions of silicon, germanium and tin", "design": {"substrate": "Si", "face": "001", "first": "Si0.875Sn0.125", "second": "Si0.59375Ge0.40625"}, "junction": "Si₀.₈₇₅Sn₀.₁₂₅/Si₀.₅₉₃₇₅Ge₀.₄₀₆₂₅ on Si(001)", "substrate": "Si", "face": "001", "method": "VASP. Each layer is strained to the substrate's lattice and relaxed in r²SCAN+rVV10. Its band edges are HSE06's, plus the shift that spin–orbit coupling gives the valence edge in r²SCAN. A superlattice of the two, relaxed in r²SCAN, lines them up. An alloy's conduction edge is the centre of its lowest unfolded valley. Its valence edge comes from the centre of its cell's three top levels, split again by the standard three-band formula, with its parents' calculated splitting under this strain and the cell's own strength of spin–orbit coupling.", "check_against_measurements": {"summary": "Against 19 measured junctions on (001), the barrier for holes missed by 0.10 eV on average, which passed narrowly. Most were measured by only one laboratory each, 17 have pure silicon as one side, and only three differ in tin, by up to 10%. The four barriers for electrons all join silicon to alloys with at most 35% germanium, so those in germanium-rich or tin alloys are unchecked, as are junctions of germanium with its tin alloys, the (110) face and the gaps.", "properties": {"barrier for holes": {"bar": "met", "least_change_taken_as_resolved": "0.2 eV"}, "barrier for electrons": {"bar": "missed, with only four measured junctions against the six needed, though those were 0.05 eV off on average", "least_change_taken_as_resolved": "0.2 eV"}}}, "limits": "The atoms are at rest and the interfaces abrupt. Each layer is taken as coherent and uniform, whether or not it could be grown so. This method's gaps are mostly too small, by up to about 0.3 eV in cubic III–V compounds, 0.5 in cubic II–VI ones and 0.9 in ZnO, so it can close a narrow gap that is really open. Against the centre of the top levels in cells of 256 atoms, in r²SCAN without spin–orbit coupling, an alloy's valence edge was mostly within 0.04 eV, but up to 0.12 too low in alloys of very unlike anions, whose highest, partly localised level lay up to 0.18 above it. The small cell also mixes the valleys, so the conduction edge can lie 0.3 eV above the cell's lowest level, and is then uncertain by about 0.1.", "definition": "A barrier is the step in energy that a carrier meets in passing from the first layer into the second, as the mean of the superlattice's two interfaces. For electrons it is the second layer's conduction edge less the first's, and for holes the first layer's valence edge less the second's.", "barriers_eV": {"HSE06": {"electrons": 0.171, "holes": 0.047}, "HSE06 with spin–orbit coupling": {"electrons": 0.171, "holes": 0.061}}, "alignment_as_calculated": "of type I, with both carriers in the first layer, though its smaller barrier is near enough to zero for the method's error to change the type", "first_layer": {"material": "Si0.875Sn0.125", "cell": "one special quasirandom structure of 32 atoms", "unstrained_a_by_Vegards_law_A": 5.569, "mean_strain_in_plane_percent": -2.46, "strain_along_growth_axis_percent": 1.78, "mean_tensile_stress_in_plane_GPa": -4.2, "mean_bond_lengths_A": {"Si–Si": 2.349, "Si–Sn": 2.513, "Sn–Sn": 2.675}, "band_gap_eV": {"HSE06": 0.666, "HSE06 with spin–orbit coupling": 0.6}, "HSE06_valleys_above_conduction_edge_eV": {"Δ": [0.0, 0.0, 0.3], "X": [0.06, 0.08, 0.33], "L": [0.98, 0.96, 0.97, 0.95], "Γ": [1.91]}, "splitting_of_top_two_valence_bands_from_its_parents_under_this_strain_eV": 0.103, "small_cells_own_highest_level_above_the_valence_edge_eV": 0.074, "structure_before_relaxing": {"cell_A": [[7.682, 0.0, 0.0], [0.0, 7.682, 0.0], [0.0, 0.0, 11.402]], "symbols": ["Si", "Si", "Si", "Si", "Si", "Si", "Si", "Si", "Si", "Si", "Si", "Si", "Si", "Si", "Si", "Si", "Si", "Si", "Si", "Sn", "Si", "Sn", "Si", "Sn", "Si", "Si", "Si", "Si", "Si", "Si", "Sn", "Si"], "positions_A": [[0.0, 0.0, 0.713], [1.92, 0.0, 2.138], [1.92, 1.92, 3.563], [0.0, 1.92, 4.988], [0.0, 0.0, 6.414], [1.92, 0.0, 7.839], [1.92, 1.92, 9.264], [0.0, 1.92, 10.689], [0.0, 3.841, 0.713], [1.92, 3.841, 2.138], [1.92, 5.762, 3.563], [0.0, 5.762, 4.988], [0.0, 3.841, 6.414], [1.92, 3.841, 7.839], [1.92, 5.762, 9.264], [0.0, 5.762, 10.689], [3.841, 0.0, 0.713], [5.762, 0.0, 2.138], [5.762, 1.92, 3.563], [3.841, 1.92, 4.988], [3.841, 0.0, 6.414], [5.762, 0.0, 7.839], [5.762, 1.92, 9.264], [3.841, 1.92, 10.689], [3.841, 3.841, 0.713], [5.762, 3.841, 2.138], [5.762, 5.762, 3.563], [3.841, 5.762, 4.988], [3.841, 3.841, 6.414], [5.762, 3.841, 7.839], [5.762, 5.762, 9.264], [3.841, 5.762, 10.689]]}, "structure_after_relaxing": {"cell_A": [[7.682, 0.0, 0.0], [0.0, 7.682, 0.0], [0.0, 0.0, 11.337]], "symbols": ["Si", "Si", "Si", "Si", "Si", "Si", "Si", "Si", "Si", "Si", "Si", "Si", "Si", "Si", "Si", "Si", "Si", "Si", "Si", "Sn", "Si", "Sn", "Si", "Sn", "Si", "Si", "Si", "Si", "Si", "Si", "Sn", "Si"], "positions_A": [[0.022, 0.008, 0.709], [1.881, -0.017, 2.157], [1.805, 1.936, 3.423], [0.037, 1.94, 4.902], [0.134, -0.009, 6.211], [1.866, -0.045, 7.789], [1.812, 1.916, 9.1], [0.033, 1.945, 10.637], [0.04, 3.846, 0.728], [1.882, 3.853, 2.15], [1.901, 5.735, 3.541], [0.022, 5.739, 4.922], [0.03, 3.849, 6.32], [1.886, 3.876, 7.799], [1.89, 5.758, 9.248], [0.132, 5.757, 10.758], [3.821, -0.079, 0.844], [5.802, -0.039, 2.128], [5.877, 1.918, 3.444], [3.81, 1.935, 4.911], [3.69, -0.117, 6.35], [5.795, 0.062, 7.685], [5.891, 2.046, 9.193], [3.829, 1.938, 10.638], [3.808, 3.926, 0.863], [5.803, 3.876, 2.128], [5.782, 5.758, 3.57], [3.819, 5.726, 4.937], [3.827, 3.931, 6.459], [5.81, 3.798, 7.696], [5.758, 5.665, 9.367], [3.687, 5.753, 10.778]]}}, "second_layer": {"material": "Si0.59375Ge0.40625", "cell": "one special quasirandom structure of 32 atoms", "unstrained_a_by_Vegards_law_A": 5.521, "mean_strain_in_plane_percent": -1.61, "strain_along_growth_axis_percent": 0.97, "mean_tensile_stress_in_plane_GPa": -2.6, "mean_bond_lengths_A": {"Ge–Ge": 2.417, "Si–Ge": 2.381, "Si–Si": 2.343}, "band_gap_eV": {"HSE06": 0.883, "HSE06 with spin–orbit coupling": 0.831}, "HSE06_valleys_above_conduction_edge_eV": {"Δ": [0.0, 0.0, 0.21], "X": [0.14, 0.13, 0.3], "L": [0.71, 0.7, 0.72, 0.7], "Γ": [2.03]}, "splitting_of_top_two_valence_bands_from_its_parents_under_this_strain_eV": 0.078, "small_cells_own_highest_level_above_the_valence_edge_eV": 0.005, "structure_before_relaxing": {"cell_A": [[7.682, 0.0, 0.0], [0.0, 7.682, 0.0], [0.0, 0.0, 11.212]], "symbols": ["Ge", "Si", "Si", "Si", "Ge", "Ge", "Si", "Si", "Ge", "Si", "Si", "Si", "Si", "Si", "Si", "Ge", "Ge", "Si", "Ge", "Si", "Si", "Ge", "Ge", "Ge", "Si", "Si", "Si", "Ge", "Si", "Ge", "Ge", "Si"], "positions_A": [[0.0, 0.0, 0.701], [1.92, 0.0, 2.102], [1.92, 1.92, 3.504], [0.0, 1.92, 4.905], [0.0, 0.0, 6.307], [1.92, 0.0, 7.708], [1.92, 1.92, 9.11], [0.0, 1.92, 10.511], [0.0, 3.841, 0.701], [1.92, 3.841, 2.102], [1.92, 5.762, 3.504], [0.0, 5.762, 4.905], [0.0, 3.841, 6.307], [1.92, 3.841, 7.708], [1.92, 5.762, 9.11], [0.0, 5.762, 10.511], [3.841, 0.0, 0.701], [5.762, 0.0, 2.102], [5.762, 1.92, 3.504], [3.841, 1.92, 4.905], [3.841, 0.0, 6.307], [5.762, 0.0, 7.708], [5.762, 1.92, 9.11], [3.841, 1.92, 10.511], [3.841, 3.841, 0.701], [5.762, 3.841, 2.102], [5.762, 5.762, 3.504], [3.841, 5.762, 4.905], [3.841, 3.841, 6.307], [5.762, 3.841, 7.708], [5.762, 5.762, 9.11], [3.841, 5.762, 10.511]]}, "structure_after_relaxing": {"cell_A": [[7.682, 0.0, 0.0], [0.0, 7.682, 0.0], [0.0, 0.0, 11.149]], "symbols": ["Ge", "Si", "Si", "Si", "Ge", "Ge", "Si", "Si", "Ge", "Si", "Si", "Si", "Si", "Si", "Si", "Ge", "Ge", "Si", "Ge", "Si", "Si", "Ge", "Ge", "Ge", "Si", "Si", "Si", "Ge", "Si", "Ge", "Ge", "Si"], "positions_A": [[0.014, 0.027, 0.723], [1.917, 0.003, 2.146], [1.931, 1.929, 3.489], [0.032, 1.952, 4.861], [0.014, -0.008, 6.217], [1.946, -0.0, 7.685], [1.9, 1.952, 9.054], [0.029, 1.926, 10.448], [0.01, 3.816, 0.728], [1.944, 3.839, 2.12], [1.901, 5.755, 3.468], [0.009, 5.729, 4.84], [0.038, 3.848, 6.24], [1.918, 3.84, 7.656], [1.952, 5.729, 9.048], [0.033, 5.758, 10.441], [3.827, -0.031, 0.729], [5.766, -0.02, 2.115], [5.751, 1.931, 3.496], [3.809, 1.925, 4.889], [3.826, 0.025, 6.242], [5.736, 0.004, 7.631], [5.784, 1.929, 9.075], [3.81, 1.953, 10.476], [3.83, 3.869, 0.733], [5.737, 3.861, 2.09], [5.782, 5.75, 3.474], [3.834, 5.758, 4.868], [3.805, 3.818, 6.262], [5.765, 3.837, 7.603], [5.727, 5.752, 9.068], [3.807, 5.729, 10.469]]}}, "superlattice_before_relaxing": {"cell_A": [[7.682, 0.0, 0.0], [0.0, 7.682, 0.0], [0.0, 0.0, 33.728]], "symbols": ["Si", "Si", "Si", "Si", "Si", "Si", "Si", "Si", "Si", "Si", "Si", "Si", "Si", "Si", "Si", "Si", "Si", "Si", "Si", "Sn", "Si", "Sn", "Si", "Sn", "Si", "Si", "Si", "Si", "Si", "Si", "Sn", "Si", "Si", "Si", "Si", "Si", "Si", "Si", "Si", "Si", "Si", "Si", "Si", "Sn", "Si", "Si", "Si", "Si", "Ge", "Si", "Si", "Si", "Ge", "Ge", "Si", "Si", "Ge", "Si", "Si", "Si", "Si", "Si", "Si", "Ge", "Ge", "Si", "Ge", "Si", "Si", "Ge", "Ge", "Ge", "Si", "Si", "Si", "Ge", "Si", "Ge", "Ge", "Si", "Ge", "Si", "Si", "Si", "Ge", "Si", "Si", "Si", "Ge", "Si", "Ge", "Si", "Si", "Si", "Si", "Ge"], "positions_A": [[0.022, 0.008, 0.709], [1.881, 7.665, 2.157], [1.805, 1.936, 3.423], [0.037, 1.94, 4.902], [0.134, 7.673, 6.211], [1.866, 7.637, 7.789], [1.812, 1.916, 9.1], [0.033, 1.945, 10.637], [0.04, 3.846, 0.728], [1.882, 3.853, 2.15], [1.901, 5.735, 3.541], [0.022, 5.739, 4.922], [0.03, 3.849, 6.32], [1.886, 3.876, 7.799], [1.89, 5.758, 9.248], [0.132, 5.757, 10.758], [3.821, 7.603, 0.844], [5.802, 7.643, 2.128], [5.877, 1.918, 3.444], [3.81, 1.935, 4.911], [3.69, 7.565, 6.35], [5.795, 0.062, 7.685], [5.891, 2.046, 9.193], [3.829, 1.938, 10.638], [3.808, 3.926, 0.863], [5.803, 3.876, 2.128], [5.782, 5.758, 3.57], [3.819, 5.726, 4.937], [3.827, 3.931, 6.459], [5.81, 3.798, 7.696], [5.758, 5.665, 9.367], [3.687, 5.753, 10.778], [0.022, 0.008, 12.046], [1.881, 7.665, 13.494], [1.805, 1.936, 14.76], [0.037, 1.94, 16.239], [0.04, 3.846, 12.064], [1.882, 3.853, 13.487], [1.901, 5.735, 14.877], [0.022, 5.739, 16.259], [3.821, 7.603, 12.181], [5.802, 7.643, 13.465], [5.877, 1.918, 14.781], [3.81, 1.935, 16.248], [3.808, 3.926, 12.2], [5.803, 3.876, 13.464], [5.782, 5.758, 14.907], [3.819, 5.726, 16.273], [0.014, 0.027, 17.728], [1.917, 0.003, 19.151], [1.931, 1.929, 20.494], [0.032, 1.952, 21.866], [0.014, 7.674, 23.222], [1.946, 7.682, 24.689], [1.9, 1.952, 26.059], [0.029, 1.926, 27.453], [0.01, 3.816, 17.733], [1.944, 3.839, 19.125], [1.901, 5.755, 20.473], [0.009, 5.729, 21.845], [0.038, 3.848, 23.245], [1.918, 3.84, 24.661], [1.952, 5.729, 26.053], [0.033, 5.758, 27.446], [3.827, 7.651, 17.734], [5.766, 7.662, 19.12], [5.751, 1.931, 20.501], [3.809, 1.925, 21.894], [3.826, 0.025, 23.247], [5.736, 0.004, 24.636], [5.784, 1.929, 26.08], [3.81, 1.953, 27.481], [3.83, 3.869, 17.738], [5.737, 3.861, 19.095], [5.782, 5.75, 20.479], [3.834, 5.758, 21.873], [3.805, 3.818, 23.267], [5.765, 3.837, 24.607], [5.727, 5.752, 26.073], [3.807, 5.729, 27.474], [0.014, 0.027, 28.877], [1.917, 0.003, 30.3], [1.931, 1.929, 31.643], [0.032, 1.952, 33.015], [0.01, 3.816, 28.882], [1.944, 3.839, 30.274], [1.901, 5.755, 31.622], [0.009, 5.729, 32.994], [3.827, 7.651, 28.883], [5.766, 7.662, 30.269], [5.751, 1.931, 31.65], [3.809, 1.925, 33.043], [3.83, 3.869, 28.887], [5.737, 3.861, 30.244], [5.782, 5.75, 31.628], [3.834, 5.758, 33.022]]}, "superlattice_after_relaxing": {"cell_A": [[7.682, 0.0, 0.0], [0.0, 7.682, 0.0], [0.0, 0.0, 33.728]], "symbols": ["Si", "Si", "Si", "Si", "Si", "Si", "Si", "Si", "Si", "Si", "Si", "Si", "Si", "Si", "Si", "Si", "Si", "Si", "Si", "Sn", "Si", "Sn", "Si", "Sn", "Si", "Si", "Si", "Si", "Si", "Si", "Sn", "Si", "Si", "Si", "Si", "Si", "Si", "Si", "Si", "Si", "Si", "Si", "Si", "Sn", "Si", "Si", "Si", "Si", "Ge", "Si", "Si", "Si", "Ge", "Ge", "Si", "Si", "Ge", "Si", "Si", "Si", "Si", "Si", "Si", "Ge", "Ge", "Si", "Ge", "Si", "Si", "Ge", "Ge", "Ge", "Si", "Si", "Si", "Ge", "Si", "Ge", "Ge", "Si", "Ge", "Si", "Si", "Si", "Ge", "Si", "Si", "Si", "Ge", "Si", "Ge", "Si", "Si", "Si", "Si", "Ge"], "positions_A": [[-0.003, -0.044, 0.705], [1.9, 7.64, 2.095], [1.799, 1.945, 3.331], [0.064, 1.941, 4.87], [0.146, 7.662, 6.168], [1.866, 7.632, 7.763], [1.81, 1.915, 9.073], [0.039, 1.95, 10.619], [-0.018, 3.874, 0.688], [1.901, 3.871, 2.034], [1.934, 5.719, 3.484], [0.03, 5.73, 4.856], [0.039, 3.854, 6.283], [1.885, 3.878, 7.774], [1.891, 5.757, 9.225], [0.142, 5.754, 10.747], [3.851, 7.694, 0.776], [5.791, 7.658, 2.122], [5.89, 1.914, 3.45], [3.788, 1.937, 4.864], [3.686, 7.571, 6.32], [5.802, 0.062, 7.652], [5.895, 2.048, 9.172], [3.825, 1.945, 10.618], [3.863, 3.821, 0.751], [5.788, 3.85, 2.12], [5.756, 5.753, 3.535], [3.818, 5.719, 4.922], [3.826, 3.921, 6.435], [5.816, 3.797, 7.667], [5.759, 5.663, 9.352], [3.678, 5.747, 10.765], [0.027, 0.014, 12.029], [1.881, 7.68, 13.49], [1.812, 1.909, 14.83], [-0.03, 1.917, 16.23], [0.058, 3.844, 12.065], [1.876, 3.847, 13.543], [1.892, 5.775, 14.901], [-0.006, 5.771, 16.27], [3.812, 7.604, 12.158], [5.797, 7.642, 13.43], [5.865, 1.923, 14.727], [3.868, 1.937, 16.278], [3.784, 3.926, 12.202], [5.802, 3.885, 13.43], [5.788, 5.762, 14.876], [3.842, 5.75, 16.25], [-0.016, 0.01, 17.677], [1.891, -0.01, 19.125], [1.925, 1.934, 20.459], [0.035, 1.957, 21.86], [0.016, 7.687, 23.242], [1.95, 7.686, 24.711], [1.904, 1.954, 26.087], [0.034, 1.927, 27.487], [-0.009, 3.838, 17.66], [1.921, 3.861, 19.091], [1.871, 5.756, 20.476], [0.016, 5.727, 21.889], [0.041, 3.838, 23.267], [1.922, 3.836, 24.681], [1.954, 5.726, 26.077], [0.037, 5.755, 27.481], [3.851, 7.559, 17.788], [5.787, 7.642, 19.148], [5.751, 1.941, 20.489], [3.8, 1.929, 21.879], [3.821, 0.029, 23.247], [5.729, 0.008, 24.654], [5.78, 1.93, 26.111], [3.806, 1.957, 27.518], [3.844, 3.971, 17.759], [5.756, 3.891, 19.096], [5.809, 5.748, 20.517], [3.824, 5.758, 21.867], [3.8, 3.817, 23.269], [5.761, 3.833, 24.625], [5.724, 5.751, 26.1], [3.803, 5.723, 27.514], [0.025, 0.028, 28.918], [1.923, 0.005, 30.36], [1.931, 1.92, 31.734], [0.015, 1.914, 33.105], [0.016, 3.812, 28.931], [1.944, 3.832, 30.347], [1.908, 5.757, 31.691], [-0.015, 5.759, 33.026], [3.819, 7.655, 28.918], [5.762, 7.666, 30.29], [5.755, 1.912, 31.7], [3.831, 1.91, 33.121], [3.826, 3.864, 28.942], [5.74, 3.853, 30.296], [5.777, 5.764, 31.648], [3.859, 5.765, 33.082]]}, "run_times": ["r²SCAN+rVV10 relaxation of a strained layer in VASP, 2 runs (32 atoms): 846 to 1,501 s each on 16 vCPUs (AMD EPYC, Intel Xeon).", "r²SCAN and HSE06 levels of a strained layer in VASP, 2 runs (32 atoms): 790 to 1,617 s each on 16 vCPUs (AMD EPYC).", "r²SCAN levels of a strained layer, without and with spin–orbit coupling, in VASP, 2 runs (32 atoms): 375 to 429 s each on 16 vCPUs (AMD EPYC, Intel Xeon).", "r²SCAN relaxation of the superlattice in VASP (96 atoms): 578 s on 60 vCPUs (Intel Xeon)."]}